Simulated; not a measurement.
{"formula": "Y8CoAl3", "space_group": "P6_3mc", "property": "electric field gradients and quadrupole couplings", "method": {"name": "r²SCAN", "program": "dft", "known_error": "In our tests on 74 crystals, none a known magnet or with a U, 83 quadrupole couplings lay typically 10% from the measured ones, but small ones can be far off, and in four salts with nearly degenerate d orbitals Fe's Mössbauer splittings were mostly 1.6 to 3 times too large."}, "notes": ["The gradients are for atoms at rest. Vzz is the tensor's principal value of largest size. A coupling is the size of eQVzz/h, for the isotope's tabulated quadrupole moment Q (Stone, IAEA, INDC(NDS)-0833, 2021). A site's number counts its element's sites in the structure's order.", "The remaining notes are on the crystal's structure and ground state.", "r²SCAN can choose the wrong magnetic order, or give one to a crystal that really has none."], "caution": "The crystal's structure or ground state is in some doubt; see the notes after the results.", "values": {"sites": {"Y1": {"Vzz_1e21_V_per_m2": -5.47, "asymmetry": 0.0}, "Y2": {"Vzz_1e21_V_per_m2": -1.46, "asymmetry": 0.0}, "Y3": {"Vzz_1e21_V_per_m2": -4.06, "asymmetry": 0.51}, "Y4": {"Vzz_1e21_V_per_m2": -4.3, "asymmetry": 0.66}, "Co": {"Vzz_1e21_V_per_m2": 0.95, "asymmetry": 0.0, "isotope": "59Co", "quadrupole_coupling_size_MHz": 9.62, "highest_NQR_line_MHz": 2.06}, "Al": {"Vzz_1e21_V_per_m2": 1.1, "asymmetry": 0.61, "Vzz_axis": "towards a neighbouring Y", "isotope": "27Al", "quadrupole_coupling_size_MHz": 3.89, "highest_NQR_line_MHz": 1.1}}}, "structure": {"cell": {"a": 10.243, "c": 6.896}, "sites": [["Y", "2a", 0, 0, 0], ["Y", "2b", "1/3", "2/3", 0.1039], ["Y", "6c", 0.1743, 0.8257, 0.7758], ["Y", "6c", 0.4668, 0.5332, 0.4853], ["Co", "2b", "1/3", "2/3", 0.7093], ["Al", "6c", 0.1635, 0.8365, 0.2425]], "relaxed_in": "r²SCAN", "starting_structure": "a guess, made by putting other elements into another crystal's structure, and relaxing or resizing it with learned potentials"}, "ground_state": {"method": "r²SCAN", "program": "dft", "energy_above_hull_meV_per_atom": 0, "magnetic_order": "antiferromagnetic"}, "notes_on_the_results": {"notes": ["By Löwdin's projections, Al's p orbital along the axis of Vzz holds 0.86 electrons, and the two across it 0.92 each on average. These counts move charge from anions to cations, so they compare only between sites with like neighbours, and to about 0.03 electron. In our tests an imbalance of under 0.2 electron followed the gradient poorly.", "The gradients are those of the magnetic state, whose order, uneven filling of the orbitals or slight distortion can give a site a gradient or an asymmetry that the structure's symmetry forbids. Where it makes a site's atoms differ, the largest is given. Vzz runs from −1.46 to −1.39 at Y2 and from +0.87 to +0.95 at Co. An NQR line leaves out the hyperfine field of that order, which would split it.", "The remaining notes are on the crystal's structure and ground state.", "Calculated moments can open a gap as narrow as this crystal's in one that is really a metal, as r²SCAN's do in TaSe₂, though a real gap may also be wider."]}, "run_times": {"this_property": ["r²SCAN single point with electric field gradients, 2 runs (48 atoms, spin-polarised): 3.2 min (48 k-points) and 5.5 min (100 k-points) on 16 vCPUs (AMD EPYC).", "r²SCAN single point (48 atoms, 100 k-points, spin-polarised): 5.8 min on 16 vCPUs (AMD EPYC).", "Together these used 3.9 vCPU-hours."]}}